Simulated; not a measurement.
{"formula": "PbRe2O8", "space_group": "P31m", "property": "infrared spectrum", "method": {"name": "r²SCAN, from the harmonic vibrations at Γ and the Born charges", "program": "dft", "known_error": "In our tests of r²SCAN on 200 measured infrared and Raman lines of 41 crystals, half of the frequencies were within 1.6% and nine in ten within 7%, soft ones worst, but no intensity was compared with a measurement."}, "notes": ["By symmetry, the optical modes are 19A1 + 32E, seen in both Raman and infrared spectra; and 13A2, seen in neither.", "Only a few kinds of bond are examined in naming a mode's motion, so it may also stretch others.", "The lines are at their harmonic, transverse frequencies. Stability away from Γ wasn't calculated. Intensities are areas, averaged over directions and for a mole of the formula as it's written. A relative one has the largest as 100, and is null where symmetry forbids the line. Brackets give the direction of the field that is absorbed. Only the main shares of the kinetic energy are given.", "r²SCAN can greatly overstate the polar distortion of a salt of Pb or Bi, and the frequencies and the static permittivity may then be well off.", "The values leave out spin–orbit coupling.", "The remaining notes are on the crystal's structure and ground state.", "The gap in r²SCAN is typically 20 to 30% too narrow, by our tests.", "With spin–orbit coupling a gap in r²SCAN is usually too narrow, so it needn't be nearer the real one than the gap without."], "caution": "The crystal's structure or ground state is in some doubt; see the notes after the results.", "structure": {"cell": {"a": 11.362, "c": 4.65}, "sites": [["Pb", "1a", 0, 0, 0], ["Pb", "2b", "1/3", "2/3", 0.4539], ["Re", "3c", 0.2882, 0, 0.4886], ["Re", "3c", 0.6206, 0, 0.9864], ["O", "3c", 0.1426, 0, 0.6037], ["O", "3c", 0.2864, 0, 0.1209], ["O", "3c", 0.6154, 0, 0.6188], ["O", "3c", 0.7669, 0, 0.0894], ["O", "6d", 0.1446, 0.4335, 0.6031], ["O", "6d", 0.1473, 0.6235, 0.1018]], "relaxed_in": "r²SCAN", "starting_structure": "a calculated one from the Materials Project"}, "values": {"infrared_active_lines": 51, "strongest_line_cm-1": 883, "its_intensity_km_per_mol": 2766, "total_intensity_km_per_mol": 6411, "highest_polar_longitudinal_frequency_cm-1": 1015, "lines": [{"frequency_cm-1": 21, "symmetry": "A2", "relative_intensity": null, "raman_active": false, "kinetic_energy": "Re 46%, Pb 37%, O 17%", "motion": "shifts ReO₄ groups"}, {"frequency_cm-1": 35, "symmetry": "E (⊥ c)", "relative_intensity": 0, "raman_active": true, "kinetic_energy": "Re 68%, O 22%", "motion": "shifts ReO₄ groups"}, {"frequency_cm-1": 38, "symmetry": "A1 (∥ c)", "relative_intensity": 0, "raman_active": true, "kinetic_energy": "Re 45%, Pb 41%", "motion": "shifts ReO₄ groups"}, {"frequency_cm-1": 41, "symmetry": "E (⊥ c)", "relative_intensity": 0, "raman_active": true, "kinetic_energy": "Re 65%, O 21%", "motion": "shifts ReO₄ groups"}, {"frequency_cm-1": 48, "symmetry": "A1 (∥ c)", "relative_intensity": 0, "raman_active": true, "kinetic_energy": "Re 67%, O 25%", "motion": "shifts ReO₄ groups"}, {"frequency_cm-1": 52, "symmetry": "A2", "relative_intensity": null, "raman_active": false, "kinetic_energy": "O 39%, Pb 35%, Re 26%"}, {"frequency_cm-1": 56, "symmetry": "E (⊥ c)", "relative_intensity": 0, "raman_active": true, "kinetic_energy": "Re 70%, O 25%", "motion": "shifts ReO₄ groups"}, {"frequency_cm-1": 60, "symmetry": "E (⊥ c)", "relative_intensity": 6, "raman_active": true, "kinetic_energy": "Re 44%, Pb 40%, O 17%", "motion": "shifts ReO₄ groups"}, {"frequency_cm-1": 61, "symmetry": "A1 (∥ c)", "relative_intensity": 0, "raman_active": true, "kinetic_energy": "Pb 48%, Re 37%, O 15%"}, {"frequency_cm-1": 69, "symmetry": "E (⊥ c)", "relative_intensity": 2, "raman_active": true, "kinetic_energy": "Re 65%, O 24%", "motion": "shifts ReO₄ groups"}, {"frequency_cm-1": 70, "symmetry": "A2", "relative_intensity": null, "raman_active": false, "kinetic_energy": "O 75%, Pb 17%", "motion": "turns ReO₄ groups"}, {"frequency_cm-1": 74, "symmetry": "A1 (∥ c)", "relative_intensity": 1, "raman_active": true, "kinetic_energy": "Pb 52%, Re 35%"}, {"frequency_cm-1": 75, "symmetry": "E (⊥ c)", "relative_intensity": 0, "raman_active": true, "kinetic_energy": "Pb 84%"}, {"frequency_cm-1": 78, "symmetry": "E (⊥ c)", "relative_intensity": 3, "raman_active": true, "kinetic_energy": "Pb 43%, Re 34%, O 23%"}, {"frequency_cm-1": 85, "symmetry": "E (⊥ c)", "relative_intensity": 1, "raman_active": true, "kinetic_energy": "Pb 45%, Re 35%, O 20%"}, {"frequency_cm-1": 90, "symmetry": "A2", "relative_intensity": null, "raman_active": false, "kinetic_energy": "Re 68%, O 22%", "motion": "shifts ReO₄ groups"}, {"frequency_cm-1": 106, "symmetry": "A1 (∥ c)", "relative_intensity": 0, "raman_active": true, "kinetic_energy": "Re 63%, O 19%, Pb 18%", "motion": "shifts ReO₄ groups"}, {"frequency_cm-1": 109, "symmetry": "E (⊥ c)", "relative_intensity": 0, "raman_active": true, "kinetic_energy": "O 82%", "motion": "turns ReO₄ groups"}, {"frequency_cm-1": 124, "symmetry": "A2", "relative_intensity": null, "raman_active": false, "kinetic_energy": "O 98%", "motion": "turns ReO₄ groups"}, {"frequency_cm-1": 124, "symmetry": "E (⊥ c)", "relative_intensity": 0, "raman_active": true, "kinetic_energy": "O 95%", "motion": "turns ReO₄ groups"}, {"frequency_cm-1": 142, "symmetry": "A1 (∥ c)", "relative_intensity": 0, "raman_active": true, "kinetic_energy": "O 95%", "motion": "turns ReO₄ groups"}, {"frequency_cm-1": 152, "symmetry": "A2", "relative_intensity": null, "raman_active": false, "kinetic_energy": "O 99%", "motion": "turns ReO₄ groups"}, {"frequency_cm-1": 153, "symmetry": "E (⊥ c)", "relative_intensity": 0, "raman_active": true, "kinetic_energy": "O 99%", "motion": "turns ReO₄ groups"}, {"frequency_cm-1": 164, "symmetry": "E (⊥ c)", "relative_intensity": 0, "raman_active": true, "kinetic_energy": "O 99%", "motion": "turns ReO₄ groups"}, {"frequency_cm-1": 169, "symmetry": "E (⊥ c)", "relative_intensity": 0, "raman_active": true, "kinetic_energy": "O 97%", "motion": "turns ReO₄ groups"}, {"frequency_cm-1": 184, "symmetry": "E (⊥ c)", "relative_intensity": 0, "raman_active": true, "kinetic_energy": "O 98%", "motion": "turns ReO₄ groups"}, {"frequency_cm-1": 189, "symmetry": "A1 (∥ c)", "relative_intensity": 0, "raman_active": true, "kinetic_energy": "O 97%", "motion": "turns ReO₄ groups"}, {"frequency_cm-1": 198, "symmetry": "A2", "relative_intensity": null, "raman_active": false, "kinetic_energy": "O 99%", "motion": "turns ReO₄ groups"}, {"frequency_cm-1": 299, "symmetry": "A1 (∥ c)", "relative_intensity": 0, "raman_active": true, "kinetic_energy": "O 89%", "motion": "bends ReO₄ groups"}, {"frequency_cm-1": 301, "symmetry": "A2", "relative_intensity": null, "raman_active": false, "kinetic_energy": "O 88%", "motion": "bends ReO₄ groups"}, {"frequency_cm-1": 305, "symmetry": "E (⊥ c)", "relative_intensity": 1, "raman_active": true, "kinetic_energy": "O 89%", "motion": "bends ReO₄ groups"}, {"frequency_cm-1": 317, "symmetry": "E (⊥ c)", "relative_intensity": 0, "raman_active": true, "kinetic_energy": "O 93%", "motion": "bends ReO₄ groups"}, {"frequency_cm-1": 325, "symmetry": "A1 (∥ c)", "relative_intensity": 0, "raman_active": true, "kinetic_energy": "O 96%", "motion": "bends ReO₄ groups"}, {"frequency_cm-1": 326, "symmetry": "E (⊥ c)", "relative_intensity": 0, "raman_active": true, "kinetic_energy": "O 93%", "motion": "bends ReO₄ groups"}, {"frequency_cm-1": 330, "symmetry": "E (⊥ c)", "relative_intensity": 0, "raman_active": true, "kinetic_energy": "O 97%", "motion": "bends ReO₄ groups"}, {"frequency_cm-1": 330, "symmetry": "A1 (∥ c)", "relative_intensity": 6, "raman_active": true, "kinetic_energy": "O 87%", "motion": "bends ReO₄ groups"}, {"frequency_cm-1": 332, "symmetry": "A2", "relative_intensity": null, "raman_active": false, "kinetic_energy": "O 99%", "motion": "bends ReO₄ groups"}, {"frequency_cm-1": 334, "symmetry": "E (⊥ c)", "relative_intensity": 0, "raman_active": true, "kinetic_energy": "O 90%", "motion": "bends ReO₄ groups"}, {"frequency_cm-1": 340, "symmetry": "E (⊥ c)", "relative_intensity": 0, "raman_active": true, "kinetic_energy": "O 91%", "motion": "bends ReO₄ groups"}, {"frequency_cm-1": 342, "symmetry": "A1 (∥ c)", "relative_intensity": 0, "raman_active": true, "kinetic_energy": "O 90%", "motion": "bends ReO₄ groups"}, {"frequency_cm-1": 345, "symmetry": "E (⊥ c)", "relative_intensity": 0, "raman_active": true, "kinetic_energy": "O 93%", "motion": "bends ReO₄ groups"}, {"frequency_cm-1": 347, "symmetry": "A2", "relative_intensity": null, "raman_active": false, "kinetic_energy": "O 89%", "motion": "bends ReO₄ groups"}, {"frequency_cm-1": 347, "symmetry": "E (⊥ c)", "relative_intensity": 0, "raman_active": true, "kinetic_energy": "O 95%", "motion": "bends ReO₄ groups"}, {"frequency_cm-1": 348, "symmetry": "A1 (∥ c)", "relative_intensity": 0, "raman_active": true, "kinetic_energy": "O 95%", "motion": "bends ReO₄ groups"}, {"frequency_cm-1": 349, "symmetry": "E (⊥ c)", "relative_intensity": 0, "raman_active": true, "kinetic_energy": "O 92%", "motion": "bends ReO₄ groups"}, {"frequency_cm-1": 354, "symmetry": "E (⊥ c)", "relative_intensity": 0, "raman_active": true, "kinetic_energy": "O 90%", "motion": "bends ReO₄ groups"}, {"frequency_cm-1": 355, "symmetry": "A2", "relative_intensity": null, "raman_active": false, "kinetic_energy": "O 97%", "motion": "bends ReO₄ groups"}, {"frequency_cm-1": 356, "symmetry": "A1 (∥ c)", "relative_intensity": 0, "raman_active": true, "kinetic_energy": "O 88%", "motion": "bends ReO₄ groups"}, {"frequency_cm-1": 866, "symmetry": "E (⊥ c)", "relative_intensity": 50, "raman_active": true, "kinetic_energy": "O 87%", "motion": "stretches Re–O antisymmetrically"}, {"frequency_cm-1": 868, "symmetry": "A2", "relative_intensity": null, "raman_active": false, "kinetic_energy": "O 88%", "motion": "stretches Re–O antisymmetrically"}, {"frequency_cm-1": 883, "symmetry": "E (⊥ c)", "relative_intensity": 100, "raman_active": true, "kinetic_energy": "O 88%", "motion": "stretches Re–O antisymmetrically"}, {"frequency_cm-1": 885, "symmetry": "A1 (∥ c)", "relative_intensity": 0, "raman_active": true, "kinetic_energy": "O 88%", "motion": "stretches Re–O antisymmetrically"}, {"frequency_cm-1": 885, "symmetry": "E (⊥ c)", "relative_intensity": 0, "raman_active": true, "kinetic_energy": "O 88%", "motion": "stretches Re–O antisymmetrically"}, {"frequency_cm-1": 903, "symmetry": "E (⊥ c)", "relative_intensity": 5, "raman_active": true, "kinetic_energy": "O 88%", "motion": "stretches Re–O antisymmetrically"}, {"frequency_cm-1": 931, "symmetry": "A1 (∥ c)", "relative_intensity": 19, "raman_active": true, "kinetic_energy": "O 91%", "motion": "stretches Re–O antisymmetrically"}, {"frequency_cm-1": 934, "symmetry": "E (⊥ c)", "relative_intensity": 4, "raman_active": true, "kinetic_energy": "O 90%", "motion": "stretches Re–O antisymmetrically"}, {"frequency_cm-1": 943, "symmetry": "E (⊥ c)", "relative_intensity": 2, "raman_active": true, "kinetic_energy": "O 90%", "motion": "stretches Re–O antisymmetrically"}, {"frequency_cm-1": 946, "symmetry": "A1 (∥ c)", "relative_intensity": 23, "raman_active": true, "kinetic_energy": "O 90%", "motion": "stretches Re–O antisymmetrically"}, {"frequency_cm-1": 979, "symmetry": "A2", "relative_intensity": null, "raman_active": false, "kinetic_energy": "O 89%", "motion": "stretches Re–O antisymmetrically"}, {"frequency_cm-1": 987, "symmetry": "A1 (∥ c)", "relative_intensity": 0, "raman_active": true, "kinetic_energy": "O 90%", "motion": "stretches Re–O antisymmetrically"}, {"frequency_cm-1": 1003, "symmetry": "E (⊥ c)", "relative_intensity": 0, "raman_active": true, "kinetic_energy": "O 99%", "motion": "stretches Re–O symmetrically"}, {"frequency_cm-1": 1004, "symmetry": "A1 (∥ c)", "relative_intensity": 0, "raman_active": true, "kinetic_energy": "O 99%", "motion": "stretches Re–O symmetrically"}, {"frequency_cm-1": 1010, "symmetry": "E (⊥ c)", "relative_intensity": 0, "raman_active": true, "kinetic_energy": "O 99%", "motion": "stretches Re–O symmetrically"}, {"frequency_cm-1": 1012, "symmetry": "A1 (∥ c)", "relative_intensity": 0, "raman_active": true, "kinetic_energy": "O 100%", "motion": "stretches Re–O symmetrically"}]}, "ground_state": {"method": "r²SCAN", "program": "dft", "energy_above_hull_meV_per_atom": 0, "magnetic_order": "none"}, "notes_on_the_results": {"notes": ["The Born charges, as means over directions and each element's atoms, are 4.04 for Pb, 3.87 for Re and −1.47 for O. A line's dipole needn't follow from the mean Born charges, since their principal values run from 2.67 to 4.72 for Pb and from −3.72 to −0.37 for O.", "The remaining notes are on the crystal's structure and ground state.", "The ground state's band edges weren't searched for again with spin–orbit coupling, so its gap with that may be too wide."]}, "run_times": {"this_property": ["r²SCAN DFPT Γ-point phonons, permittivity and Born charges with their ground state (33 atoms, 20 k-points, further k-points of its own for the field's response): 3.4 min on 16 vCPUs (Intel Xeon)."]}}